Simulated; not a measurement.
{"formula": "C11H17N5O5", "space_group": "C2", "property": "relaxed structure and formation energy", "method": {"name": "r²SCAN+rVV10", "program": "dft", "known_error": "On molecular and organic crystals with hydrogen in our tests, none with a Hubbard U, it put 14 formation energies 0.1 eV per atom below their measured enthalpies, and made volumes 5% too small, on average. Its competing phases and elements may have used any of our builds. Put on one zero, their energies agreed within 0.13 meV per atom in nine of ten, but about one magnetic run in fifty ended in another state."}, "notes": ["The hull is built from a list of measured and predicted phases of these elements, in the same method. Most of those were relaxed by a learned potential and then loosely by DFT, which in a few left the potential's cell as it was.", "The formation energy leaves out zero-point energy, which matters with so much hydrogen, and in our tests those of compounds rich in N–H bonds lay 0.06 to 0.19 eV per atom below their measured enthalpies.", "The cohesive energy is relative to free atoms, and not to free molecules.", "An organic compound can lie far above the hull and still keep, since its bonds change only over high barriers.", "The groups are judged by their atoms' distances, and leave out bonds to metals.", "A label such as C1 counts that element's sites, in the structure's order.", "The formation energy is relative to graphite, H₂ molecules, O₂ molecules and N₂ molecules.", "Our list of phases has no other structure of this formula, so none was compared.", "In a crystal of molecules, the gap in r²SCAN+rVV10 was typically 35 to 45% narrower than by G₀W₀ in our tests."], "caution": "Some of these results are doubtful; see the notes after them.", "structure": {"cell": {"a": 17.122, "b": 7.215, "c": 10.317, "beta": 93.63}, "sites": [["C", "4c", 0.0497, 0.0169, 0.3412], ["C", "4c", 0.0736, 0.9327, 0.7517], ["C", "4c", 0.1117, 0.8369, 0.8712], ["C", "4c", 0.114, 0.5285, 0.4243], ["C", "4c", 0.1211, 0.1124, 0.7515], ["C", "4c", 0.1227, 0, 0.9653], ["C", "4c", 0.1598, 0.5358, 0.6406], ["C", "4c", 0.1867, -0.0251, 0.0709], ["C", "4c", 0.1932, 0.5492, 0.3922], ["C", "4c", 0.2345, 0.5658, 0.2806], ["C", "4c", 0.249, 0.0675, 0.5035], ["H", "4c", -0.0016, 0.5139, 0.374], ["H", "4c", 0.0267, 0.1376, 0.3906], ["H", "4c", 0.052, 0.8989, 0.4081], ["H", "4c", 0.0594, 0.5149, 0.2416], ["H", "4c", 0.0769, 0.3657, 0.9931], ["H", "4c", 0.0674, 0.033, 0.0082], ["H", "4c", 0.0777, 0.8536, 0.6618], ["H", "4c", 0.087, 0.2258, 0.7062], ["H", "4c", 0.0853, 0.6371, -0.0102], ["H", "4c", 0.1084, 0.0492, 0.314], ["H", "4c", 0.1315, 0.3135, 0.1099], ["H", "4c", 0.1437, 0.5274, 0.741], ["H", "4c", 0.1703, 0.7892, 0.8481], ["H", "4c", 0.1686, 0.8633, 0.1349], ["H", "4c", 0.2172, 0.5603, 0.1785], ["H", "4c", 0.2178, 0.1117, 0.2336], ["H", "4c", 0.2412, 0.9318, 0.0287], ["O", "4c", -0.0045, 0.9725, 0.7749], ["O", "4c", 0.0647, 0.6904, 0.9083], ["O", "4c", 0.0929, 0.4082, 0.0795], ["O", "4c", 0.1438, 0.1528, 0.8816], ["O", "4c", 0.1982, 0.1421, 0.1423], ["N", "4c", 0.0532, 0.5194, 0.3386], ["N", "4c", 0.0999, 0.5218, 0.5516], ["N", "4c", 0.1779, 0.0944, 0.5462], ["N", "4c", 0.1906, 0.0926, 0.6766], ["N", "4c", 0.2349, 0.5599, 0.6237]], "relaxed_in": "r²SCAN+rVV10", "before_relaxation": {"source": "a measured one from the Crystallography Open Database", "space_group": "C2", "cell": {"a": 17.263, "b": 7.567, "c": 10.476, "beta": 93.13}, "sites": [["C", "4c", 0.0469, 0, 0.3308], ["C", "4c", 0.0785, 0.9345, 0.7599], ["C", "4c", 0.116, 0.8576, 0.8829], ["C", "4c", 0.1166, 0.5206, 0.4346], ["C", "4c", 0.1237, 0.108, 0.7491], ["C", "4c", 0.1291, 0.0228, 0.9635], ["C", "4c", 0.1624, 0.5347, 0.6458], ["C", "4c", 0.192, 0.0086, 0.0685], ["C", "4c", 0.1945, 0.5449, 0.4015], ["C", "4c", 0.2343, 0.5616, 0.29], ["C", "4c", 0.248, 0.0649, 0.4983], ["H", "4c", 0.0109, 0.4935, 0.3734], ["H", "4c", 0.026, 0.0966, 0.3774], ["H", "4c", 0.048, 0.8956, 0.3829], ["H", "4c", 0.0654, 0.5079, 0.2685], ["H", "4c", 0.068, 0.4352, 0.9897], ["H", "4c", 0.0804, 0.0565, 0.0006], ["H", "4c", 0.0842, 0.8569, 0.6861], ["H", "4c", 0.0893, 0.2001, 0.7125], ["H", "4c", 0.0978, 0.7172, 0.002], ["H", "4c", 0.0987, 0.0285, 0.3086], ["H", "4c", 0.116, 0.3372, 0.11], ["H", "4c", 0.1497, 0.5282, 0.7308], ["H", "4c", 0.1663, 0.8062, 0.8648], ["H", "4c", 0.181, 0.9104, 0.1242], ["H", "4c", 0.2137, 0.5558, 0.2062], ["H", "4c", 0.2174, 0.1488, 0.2105], ["H", "4c", 0.2414, 0.9867, 0.0318], ["O", "4c", 0.0003, 0.9695, 0.7824], ["O", "4c", 0.0701, 0.7278, 0.9379], ["O", "4c", 0.0792, 0.4259, 0.0797], ["O", "4c", 0.1503, 0.1565, 0.8739], ["O", "4c", 0.1959, 0.1677, 0.1401], ["N", "4c", 0.0573, 0.5056, 0.3487], ["N", "4c", 0.102, 0.5164, 0.5595], ["N", "4c", 0.1775, 0.0912, 0.5421], ["N", "4c", 0.1913, 0.0878, 0.6707], ["N", "4c", 0.2364, 0.5605, 0.6284]]}}, "values": {"formation_energy_eV_per_atom": -0.308, "energy_above_hull_meV_per_atom": 239, "cohesive_energy_eV_per_atom": 4.59, "band_gap_eV": 3.27, "gap_is_direct": true, "least_direct_gap_eV": 3.27, "density_g_per_cm3": 1.56, "volume_Å3_per_atom": 8.37, "magnetic_order": "none", "covalent_groups_of_non_metals_per_formula_unit": {"C11H15N5O4": 1, "H2O": 1}, "dimensions_of_bonding": 0, "is_polar": true, "nearest_neighbours_Å": {"H–O": 0.97, "H–N": 1.01, "C–H": 1.08, "C–N": 1.32, "C–C": 1.39, "C–O": 1.4}, "neighbours": {"C1": "3 H (1 at 1.08 and 2 at 1.10 Å) and 1 O at 1.42 Å", "C2, C3 and C6": "1 H at 1.10 Å, 1 O at 1.40 to 1.46 Å and 2 C at 1.51 to 1.53 Å", "C4 and C11": "2 N at 1.32 to 1.36 Å and 1 C at 1.42 Å", "C5": "1 H at 1.09 Å, 1 O at 1.40 Å, 1 N at 1.47 Å and 1 C at 1.53 Å", "C7": "1 H at 1.09 Å and 2 N at 1.32 and 1.34 Å (N–C–N 129°)", "C8": "2 H at 1.10 Å (108° apart), 1 O at 1.42 Å and 1 C at 1.51 Å (O–C–C 110°)", "C9": "3 C (1 at 1.39 and 2 at 1.42 Å)", "C10": "1 H at 1.08 Å, 1 N at 1.34 Å and 1 C at 1.39 Å (N–C–C 105°)", "H1": "1 N at 1.03 Å, facing 1 N at 1.89 Å (N–H···N 175°)", "H2, H3, H6, H7, H8, H10, H12, H13, H14, H15 and H17": "1 C at 1.08 to 1.10 Å", "H4": "1 N at 1.01 Å, facing 1 O at 1.96 Å (N–H···O 156°)", "H5": "1 O at 0.97 Å, facing 1 O at 2.27 Å (O–H···O 124°)", "H9": "1 O at 0.97 Å, facing 1 O at 1.89 Å (O–H···O 141°)", "H11": "1 O at 0.99 Å, facing 1 O at 1.70 Å (O–H···O 173°)", "H16": "1 O at 1.00 Å, facing 1 N at 1.68 Å (O–H···N 171°)", "O1 and O4": "2 C at 1.40 to 1.46 Å (110 to 112° apart)", "O2 and O5": "1 H at 0.97 to 1.00 Å and 1 C at 1.40 to 1.42 Å", "O3": "2 H at 0.97 and 0.99 Å (103° apart)", "N1": "2 H at 1.01 and 1.03 Å (120° apart) and 1 C at 1.32 Å", "N2 and N5": "2 C at 1.32 to 1.36 Å (113 to 119° apart)", "N3": "1 C at 1.33 Å and 1 N at 1.35 Å (C–N–N 104°)", "N4": "2 C at 1.34 and 1.47 Å and 1 N at 1.35 Å"}, "lowest_mixture_of_other_formulas": [{"formula": "NH4CH2O2N", "space_group": "Ibam", "share_of_atoms": 0.579, "formation_energy_eV_per_atom": -0.731, "structure_is_from": "the Materials Project"}, {"formula": "C", "share_of_atoms": 0.237}, {"formula": "NH3·H2O", "space_group": "Pbca", "share_of_atoms": 0.184, "formation_energy_eV_per_atom": -0.675}], "energy_above_that_mixture_meV_per_atom": 239}, "measured": ["Measured at an unlisted temperature: a = 17.263 Å, b = 7.567 Å, c = 10.476 Å and β = 93.13° (Zhang et al., Acta Crystallographica C, 2006; COD 2014416). The relaxed volume is 6.9% smaller. In the measured cell, the relaxed fractional coordinates put the farthest atom 0.59 Å from its measured place."], "notes_on_the_results": {"notes": ["DFT reaches this structure both by itself and after a learned potential has taken the relaxation's first steps. No distortion of lower symmetry was looked for, except any that an order of spins or orbitals brings, so the crystal may be unstable against one.", "The crystal's relaxation moved far from the starting structure.", "Its volume ends 7% smaller than in the measured structure from which it began. The calculation leaves out thermal and zero-point expansion.", "The strongest bonds, judged by their lengths, form separate C₁₁H₁₅O₄N₅ and H₂O groups, and the shortest contact between those is H–N at 1.68 Å. That joins two of one kind of part, and not parts of different kinds. Between atoms other than H it is O–N at 2.67 Å.", "No moments survive from a start with parallel spins.", "The band gap is direct, at Γ. The conduction bands are as low at a point near k = (0.33, 0, −0.25), to within 0.01 eV. Here k is in the reciprocal axes of the conventional cell."]}, "run_times": {"relaxation_and_ground_state": ["The learned potential PET-MAD, first guess at the structure, which DFT may not use (76 atoms): 55 s on 4 vCPUs (Intel Xeon).", "r²SCAN+rVV10 single point, 2 runs (76 atoms, 18 k-points, spin-polarised): 20 to 25 s each on 16 vCPUs (AMD EPYC).", "r²SCAN+rVV10 relaxation, 3 runs (76 atoms): from 31 s (60 k-points, 2 steps) to 44 s (18 k-points, 15 steps) on 16 vCPUs (AMD EPYC), summing to 1.9 min.", "r²SCAN+rVV10 single point with band energies, 2 runs (76 atoms, 24 k-points): 23 s (bands at 23 k-points) and 41 s (bands at 52 k-points) on 16 vCPUs (AMD EPYC).", "Together these used 63 vCPU-minutes."]}}